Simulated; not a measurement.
{"formula": "SrAc2Se4", "space_group": "I-42d", "property": "relaxed structure and formation energy", "method": {"name": "r²SCAN+rVV10", "program": "dft", "known_error": "On compounds with a large volume per atom in our tests, it missed measured formation enthalpies by 0.06 eV per atom and volumes by 1.7% on average."}, "notes": ["A learned potential took the relaxation's first steps, and DFT finished it. No distortion of lower symmetry was looked for, except any that an order of spins or orbitals brings, so the crystal may be unstable against one.", "The values with spin–orbit coupling rest on a further run, with no atom moved. All the others leave it out.", "The hull is built from a list of measured and predicted phases of these elements, in the same method. Most of those were relaxed by a learned potential and then loosely by DFT, which in a few left the potential's cell as it was.", "The formation energy is relative to fcc Sr (ferromagnetic in r²SCAN+rVV10, unlike the real metal; the moments lower that metal by about 8 meV per Sr atom), fcc Ac and trigonal Se.", "Actinium has no stable isotope, so this crystal is radioactive.", "The gap in r²SCAN+rVV10 is typically 20 to 30% too narrow, by our tests.", "With spin–orbit coupling a gap in r²SCAN+rVV10 is usually too narrow, so it needn't be nearer the real one than the gap without."], "structure": {"cell": {"a": 9.33, "c": 9.34}, "sites": [["Sr", "4a", 0, 0, 0], ["Ac", "8d", 0.3705, 0.25, 0.125], ["Se", "16e", 0.0748, 0.1761, 0.3021]], "relaxed_in": "r²SCAN+rVV10", "before_relaxation": {"source": "a calculated one from the Alexandria database", "space_group": "I-42d", "cell": {"a": 9.384, "c": 9.4}, "sites": [["Sr", "4a", 0, 0, 0], ["Ac", "8d", 0.3704, 0.25, 0.125], ["Se", "16e", 0.0751, 0.1756, 0.303]]}}, "values": {"formation_energy_eV_per_atom": -2.412, "energy_above_hull_meV_per_atom": 0, "cohesive_energy_eV_per_atom": 5.33, "band_gap_eV": 2.54, "gap_is_direct": false, "least_direct_gap_eV": 2.59, "density_g_per_cm3": 7.01, "volume_Å3_per_atom": 29.04, "magnetic_order": "none", "formation_energy_with_spin_orbit_eV_per_atom": -2.407, "band_gap_with_spin_orbit_eV": 2.4, "least_direct_gap_with_spin_orbit_eV": 2.4, "dimensions_of_bonding": 3, "is_polar": false, "nearest_neighbours_Å": {"Ac–Se": 3.14, "Sr–Se": 3.14}, "neighbours": {"Sr": "8 Se (4 at 3.14 and 4 at 3.34 Å)", "Ac": "8 Se (4 at 3.14, 2 at 3.29 and 2 at 3.36 Å)", "Se": "4 Ac (2 at 3.14, 1 at 3.29 and 1 at 3.36 Å) and 2 Sr at 3.14 and 3.34 Å"}, "lowest_mixture_of_other_formulas": [{"formula": "Ac2Se3", "space_group": "Pnma", "share_of_atoms": 0.714, "formation_energy_eV_per_atom": -2.384, "structure_is_by_analogy": true}, {"formula": "SrSe", "space_group": "Fm-3m", "share_of_atoms": 0.286, "formation_energy_eV_per_atom": -2.388, "structure_is_from": "the Materials Project"}], "energy_above_that_mixture_meV_per_atom": -27}, "notes_on_the_results": {"notes": ["Through its 8 Se, Sr shares faces with 8 Ac, edges with 4 Sr, and corners with 8 Ac. Through its 8 Se, Ac shares faces with 4 Sr and 4 Ac, edges with 4 Ac, and corners with 4 Sr and 4 Ac.", "Learned potentials relaxed some other structures of this formula and put them higher, and DFT didn't calculate them. The nearest is in space group Pnma, and is estimated to lie about 95 meV per atom higher.", "The relaxed crystal is itself among the listed phases, one built by analogy with a form of SrLa₂Se₄.", "No moments survive from a start with parallel spins.", "The band gap is indirect, from the zone-boundary point k = (0, 0, 1) to Γ. The least direct gap lies at Γ. Here k is in the reciprocal axes of the conventional cell."]}, "run_times": {"relaxation_and_ground_state": ["The learned potential PET-MAD, first guess at the structure, which DFT may not use (14 atoms): 13 s on 4 vCPUs (Intel Xeon).", "r²SCAN+rVV10 single point, 3 runs (14 atoms): from 27 s (3×3×3 k-mesh) to 68 s (3×3×3 k-mesh, spin-polarised) on 4 vCPUs (Intel Xeon), summing to 2.5 min.", "r²SCAN+rVV10 relaxation (14 atoms, 3×3×3 k-mesh, 5 steps): 2.1 min on 4 vCPUs (Intel Xeon).", "r²SCAN+rVV10 single point with band energies (14 atoms, 3×3×3 k-mesh, bands at 37 k-points): 21 s on 16 vCPUs (AMD EPYC).", "r²SCAN+rVV10 single point with band energies, 2 runs (14 atoms, 3×3×3 k-mesh): 47 s (bands at 13 k-points) and 64 s (bands at 15 k-points) on 4 vCPUs (Intel Xeon).", "r²SCAN+rVV10+SOC single point with band energies, 2 runs (14 atoms, 3×3×3 k-mesh): 70 s (bands at 10 k-points) and 6.5 min (with a search for the band edges over many further k-points) on 16 vCPUs.", "Together these used 2.6 vCPU-hours."]}}